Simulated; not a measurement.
{"material": "amorphous SiO₂/largely crystalline HfO₂ with an oxide layer of 75% Ti and 25% Bi", "family": "dipole layers between amorphous silica and largely crystalline hafnia", "design": {"dopant": "Ti", "codopant": "Bi", "share": 25}, "added_cations_1e14_per_cm2": {"Bi": 1.81, "Ti": 5.44}, "method": "Learned potentials made this structure. NEP89 quenched the two films, and PET-MAD relaxed them, and then, with every mass set to 25 u, melted the middle of the stack at 5000 K, held it at 3200 K for 4.5 ps, cooled it to 1400 K in 9 ps and then to 100 K, and relaxed it. r²SCAN at 500 eV (PAW, Γ point, dipole correction) then relaxed it for up to 12 steps, towards 0.12 eV/Å. Atoms tagged 0 stayed where the potentials put them, and those tagged 2 moved as one body. The undoped stacks' and crystalline oxides' values were calculated beforehand in the DFT code, with the same PAW files. A threshold shift is the vacuum step of a blank, which is the same stack with a layer of HfO₂, less this stack's.", "check_against_measurements": "This method missed its check: for six elements, differences between mean shifts were 0.32 V off, where 0.25 was allowed and predicting no change gives 0.44. That supports a large change's direction, and not its size. The other quantities are unchecked. No measured shift was compared for Bi. Measured with Ti alone, in other stacks: about +0.25 V for 1 nm of its oxide (Maeng et al., Applied Physics Letters 96, 082905, 2010).", "limits": "There is no silicon channel, gate metal or fixed charge, and the layer was put at the interface by hand. The potentials have no explicit long-range electrostatics. PET-MAD's energies favour large dipoles more than r²SCAN's do, so it probably exaggerates differences between layers. The slab's free faces can set its gap. The melt's height is fixed by an assumed volume for each oxide, which the added thickness mostly repeats.", "note": "This is one small glass. Its step scatters from glass to glass by 0.6 to 1.2 V, depending on the layer, so only the mean of many is a prediction. A state's shares are as the DFT code divides it among the atoms, and another division would give other shares.", "zero_of_the_shifts": "The blank only adds HfO₂ to HfO₂, which should shift nothing, yet its vacuum step lies 0.26 ± 0.05 V from that of the stack with no layer, for an unknown cause. So the zero of these shifts is unsure by about that much, and those from the blank were mostly more negative than the measured ones.", "threshold_shift_of_all_cells_V": {"mean": -0.28, "standard_error": 0.057, "cells": 126, "mean_from_the_stack_with_no_layer": -0.018}, "r2SCAN": {"vacuum_step_hafnia_less_silica_eV": -0.686, "slab_gap_eV": 2.802, "highest_filled_state_shares": {"Si": 0.0, "O": 0.96, "Hf": 0.04, "Ti": 0.0, "Bi": 0.0}, "lowest_empty_state_shares": {"Si": 0.0, "O": 0.26, "Hf": 0.02, "Ti": 0.68, "Bi": 0.03}, "threshold_shift_V": -1.336, "largest_force_left_eV_per_angstrom": 0.106, "dopants": {"Bi": {"effective_coordination_number": 3.43, "oxygen_bond_angstrom": 2.161, "share_of_its_oxygens_on_Si": 0.5, "share_of_its_oxygens_on_Hf": 0.62}, "Ti": {"effective_coordination_number": 4.1, "oxygen_bond_angstrom": 1.848, "share_of_its_oxygens_on_Si": 0.1, "share_of_its_oxygens_on_Hf": 0.75}}, "Si_O_Si_bridges": 45, "oxygens_on_one_Si": 6, "O_O_bonds": 0}, "structure_from_the_learned_potentials": {"cell_angstrom": [10.5, 10.5, 29.0], "elements": "Si O Si O Si O Si Si O O O Si O Si O O O Si O O O O Si O Si O O O O Si O O O O O O Si Si Si Si Si O O O O O Si O O O O O O O O O Si O O O Si Si O O O Si O Si O O Si Si O O Hf Hf O O Hf O Hf O O O O Hf Hf O Hf O Hf O O Hf O O O O O Hf O Hf O O O O Hf O O O O Hf O O Hf O O Hf Hf O O Hf O Hf Hf O Hf O O O Hf O O O Hf O O O O O O Hf Hf O O Ti O O O Ti O O O Ti O O O Ti Bi O O O Ti O Ti Bi O", "tags": "01010000111111011111110110011001001011101000011110000010000101001101001012122112212112211222111221112121111122121111221112221212122122122212122211111111111111111111111", "positions_angstrom": [[3.743, 9.258, 7.201], [3.867, 4.586, 10.021], [0.996, 9.025, 6.359], [6.097, 10.069, 18.122], [5.669, 6.847, 7.367], [3.729, 0.395, 7.414], [1.188, 6.043, 6.04], [9.689, 3.949, 5.809], [9.528, 7.642, 14.602], [3.01, 0.136, 12.301], [6.891, 1.547, 12.959], [8.726, 1.206, 9.251], [1.039, 7.963, 10.268], [0.477, 4.959, 11.445], [6.398, 7.084, 8.792], [5.5, 8.863, 11.438], [7.7, 9.551, 12.644], [6.382, 5.498, 12.194], [0.316, 4.662, 9.854], [8.787, 10.408, 10.25], [4.742, 5.432, 12.294], [0.997, 1.77, 11.365], [3.985, 4.706, 6.161], [9.373, 1.137, 12.523], [5.947, 2.804, 12.627], [5.349, 4.508, 5.236], [6.988, 3.467, 7.069], [9.088, 2.429, 10.261], [5.685, 2.906, 11.01], [10.188, 5.199, 8.474], [9.614, 4.097, 7.436], [1.494, 7.922, 13.06], [8.946, 6.193, 8.759], [3.477, 3.138, 6.4], [2.049, 5.007, 11.843], [4.702, 2.614, 8.482], [3.476, 5.57, 11.256], [6.921, 8.297, 11.869], [4.428, 3.057, 9.997], [4.295, 1.884, 7.097], [10.013, 2.319, 11.606], [2.595, 9.152, 6.052], [4.532, 5.652, 7.412], [8.241, 4.316, 5.103], [0.747, 9.041, 7.97], [3.326, 2.027, 10.513], [0.51, 7.802, 11.774], [7.942, 7.881, 10.666], [10.257, 6.374, 11.805], [8.18, 1.117, 6.065], [0.695, 7.567, 5.693], [9.844, 1.242, 8.074], [0.072, 10.287, 5.871], [0.232, 5.026, 5.222], [1.9, 10.374, 9.926], [2.716, 5.594, 5.636], [6.854, 4.629, 5.918], [5.634, 1.477, 6.285], [7.288, 1.22, 8.476], [6.77, 6.966, 12.826], [9.772, 1.103, 6.423], [8.985, 10.227, 11.847], [5.046, 8.304, 6.864], [3.22, 8.6, 8.594], [7.075, 5.46, 10.705], [7.654, 6.603, 9.682], [6.85, 6.189, 6.428], [1.758, 8.951, 9.215], [0.929, 5.877, 7.651], [10.278, 2.436, 5.625], [2.319, 0.93, 11.042], [7.044, 1.832, 6.98], [7.003, 4.842, 16.23], [3.018, 3.036, 21.884], [5.498, 1.466, 18.514], [1.769, 6.528, 23.47], [5.872, 4.782, 23.894], [9.606, 4.388, 20.166], [7.948, 9.937, 19.817], [0.622, 4.779, 23.897], [1.77, 3.03, 23.47], [1.386, 2.502, 19.101], [8.267, 3.03, 21.885], [9.445, 1.282, 20.234], [1.566, 4.044, 16.794], [9.681, 8.278, 22.366], [7.019, 3.03, 23.471], [3.51, 5.938, 17.901], [0.362, 4.453, 18.634], [0.625, 8.279, 23.891], [4.432, 8.282, 22.366], [5.546, 10.032, 22.081], [0.865, 1.13, 16.669], [3.131, 3.169, 19.82], [0.931, 6.629, 18.741], [0.624, 1.281, 23.893], [8.266, 6.533, 21.884], [9.472, 10.108, 14.858], [6.112, 7.13, 17.823], [2.319, 10.0, 16.667], [3.065, 4.784, 23.842], [10.398, 8.291, 18.391], [0.295, 6.527, 22.081], [9.615, 8.582, 20.176], [6.94, 8.318, 20.169], [1.37, 9.809, 18.55], [0.14, 0.986, 18.584], [6.904, 8.987, 15.566], [0.297, 3.031, 22.08], [3.016, 10.03, 21.883], [1.837, 4.733, 20.039], [9.682, 4.778, 22.367], [7.254, 5.198, 19.206], [6.884, 2.836, 18.099], [3.465, 1.152, 14.224], [3.621, 0.993, 16.248], [8.316, 1.284, 23.842], [1.768, 10.029, 23.468], [2.823, 6.443, 19.678], [4.152, 3.07, 18.043], [9.314, 5.023, 17.384], [9.682, 1.281, 22.367], [5.874, 1.28, 23.896], [7.018, 6.531, 23.469], [8.161, 2.977, 19.731], [3.066, 8.28, 23.841], [6.009, 6.677, 19.911], [3.066, 1.282, 23.836], [7.058, 1.536, 15.677], [8.313, 4.782, 23.839], [4.432, 4.782, 22.367], [4.393, 4.949, 20.255], [8.317, 8.281, 23.842], [8.266, 10.032, 21.885], [8.073, 3.14, 16.386], [5.545, 3.031, 22.082], [3.016, 6.531, 21.884], [5.874, 8.283, 23.893], [6.919, 1.25, 19.973], [0.293, 10.03, 22.081], [3.911, 8.74, 16.736], [4.434, 1.28, 22.365], [7.02, 10.031, 23.472], [5.545, 6.533, 22.079], [4.288, 7.781, 20.108], [8.745, 8.663, 15.784], [9.437, 2.658, 18.033], [4.584, 2.635, 13.473], [0.629, 8.671, 16.301], [6.853, 0.338, 14.326], [9.65, 3.065, 15.187], [1.917, 2.468, 14.323], [2.045, 10.022, 14.645], [0.818, 2.696, 15.672], [10.16, 9.155, 12.181], [8.732, 7.582, 17.37], [9.134, 10.104, 18.096], [7.737, 5.88, 17.525], [3.831, 8.476, 12.688], [10.162, 3.797, 12.228], [4.258, 1.48, 20.098], [3.366, 7.158, 11.058], [5.664, 8.701, 17.003], [6.808, 4.167, 13.006], [0.435, 8.997, 14.414], [3.711, 4.468, 16.543], [5.149, 10.419, 14.167]]}, "structure_after_r2SCAN": {"cell_angstrom": [10.5, 10.5, 29.0], "elements": "Si O Si O Si O Si Si O O O Si O Si O O O Si O O O O Si O Si O O O O Si O O O O O O Si Si Si Si Si O O O O O Si O O O O O O O O O Si O O O Si Si O O O Si O Si O O Si Si O O Hf Hf O O Hf O Hf O O O O Hf Hf O Hf O Hf O O Hf O O O O O Hf O Hf O O O O Hf O O O O Hf O O Hf O O Hf Hf O O Hf O Hf Hf O Hf O O O Hf O O O Hf O O O O O O Hf Hf O O Ti O O O Ti O O O Ti O O O Ti Bi O O O Ti O Ti Bi O", "tags": "01010000111111011111110110011001001011101000011110000010000101001101001012122112212112211222111221112121111122121111221112221212122122122212122211111111111111111111111", "positions_angstrom": [[3.743, 9.258, 7.201], [3.79, 4.538, 10.007], [0.996, 9.025, 6.359], [6.051, 9.875, 17.932], [5.669, 6.847, 7.367], [3.729, 0.395, 7.414], [1.188, 6.043, 6.04], [9.689, 3.949, 5.809], [9.58, 7.554, 14.5], [3.065, 0.133, 12.339], [6.831, 1.375, 12.772], [8.723, 1.187, 9.252], [1.056, 7.811, 10.212], [0.467, 4.921, 11.449], [6.398, 7.084, 8.792], [5.556, 8.818, 11.47], [7.777, 9.435, 12.646], [6.379, 5.398, 12.167], [0.309, 4.642, 9.852], [8.761, 10.369, 10.221], [4.741, 5.344, 12.273], [1.0, 1.713, 11.438], [3.985, 4.706, 6.161], [9.355, 1.064, 12.522], [5.933, 2.692, 12.594], [5.349, 4.508, 5.236], [6.988, 3.467, 7.069], [9.102, 2.388, 10.279], [5.589, 2.86, 11.007], [10.188, 5.199, 8.474], [9.614, 4.097, 7.436], [1.529, 7.869, 13.003], [8.946, 6.193, 8.759], [3.477, 3.138, 6.4], [2.037, 4.996, 11.859], [4.702, 2.614, 8.482], [3.468, 5.535, 11.25], [6.956, 8.199, 11.884], [4.353, 3.014, 9.987], [4.295, 1.884, 7.097], [10.01, 2.264, 11.637], [2.595, 9.152, 6.052], [4.532, 5.652, 7.412], [8.241, 4.316, 5.103], [0.747, 9.041, 7.97], [3.254, 1.947, 10.418], [0.522, 7.74, 11.732], [7.964, 7.811, 10.67], [10.241, 6.329, 11.814], [8.18, 1.117, 6.065], [0.695, 7.567, 5.693], [9.844, 1.242, 8.074], [0.072, 10.287, 5.871], [0.232, 5.026, 5.222], [1.85, 10.249, 10.045], [2.716, 5.594, 5.636], [6.854, 4.629, 5.918], [5.634, 1.477, 6.285], [7.288, 1.22, 8.476], [6.781, 6.858, 12.817], [9.772, 1.103, 6.423], [9.01, 10.161, 11.807], [5.046, 8.304, 6.864], [3.22, 8.6, 8.594], [7.057, 5.397, 10.668], [7.644, 6.561, 9.674], [6.85, 6.189, 6.428], [1.748, 8.884, 9.223], [0.929, 5.877, 7.651], [10.278, 2.436, 5.625], [2.31, 0.869, 11.086], [7.044, 1.832, 6.98], [6.878, 4.675, 16.053], [2.813, 2.815, 21.723], [5.285, 1.277, 18.23], [1.565, 6.307, 23.309], [5.668, 4.561, 23.733], [9.38, 4.167, 20.018], [7.763, 9.742, 19.634], [0.418, 4.558, 23.735], [1.565, 2.809, 23.309], [1.226, 2.296, 19.021], [8.063, 2.808, 21.723], [9.262, 1.041, 20.064], [1.419, 3.899, 16.732], [9.476, 8.057, 22.205], [6.815, 2.809, 23.31], [3.397, 5.83, 17.796], [0.185, 4.24, 18.545], [0.42, 8.058, 23.729], [4.227, 8.061, 22.205], [5.342, 9.811, 21.919], [0.931, 0.947, 16.624], [2.996, 2.982, 19.661], [0.752, 6.393, 18.619], [0.42, 1.06, 23.732], [8.062, 6.312, 21.722], [9.609, 9.983, 14.88], [6.028, 7.004, 17.637], [2.352, 9.787, 16.708], [2.861, 4.563, 23.681], [10.294, 8.093, 18.298], [0.091, 6.306, 21.919], [9.435, 8.363, 20.023], [6.757, 8.127, 20.012], [1.27, 9.6, 18.504], [0.033, 0.777, 18.465], [6.932, 8.848, 15.364], [0.093, 2.81, 21.919], [2.811, 9.808, 21.721], [1.671, 4.523, 19.915], [9.478, 4.557, 22.206], [7.05, 5.034, 18.995], [6.76, 2.604, 17.884], [3.532, 1.031, 14.327], [3.816, 0.753, 16.408], [8.112, 1.063, 23.681], [1.564, 9.808, 23.306], [2.632, 6.246, 19.567], [4.023, 2.988, 17.878], [9.137, 4.776, 17.235], [9.478, 1.06, 22.205], [5.669, 1.059, 23.734], [6.813, 6.31, 23.308], [7.979, 2.702, 19.567], [2.862, 8.059, 23.68], [5.813, 6.5, 19.742], [2.861, 1.061, 23.674], [7.066, 1.374, 15.497], [8.109, 4.56, 23.678], [4.227, 4.561, 22.206], [4.215, 4.756, 20.105], [8.113, 8.06, 23.681], [8.061, 9.811, 21.724], [8.026, 3.022, 16.256], [5.341, 2.81, 21.92], [2.812, 6.31, 21.722], [5.67, 8.062, 23.732], [6.727, 1.031, 19.775], [0.089, 9.808, 21.919], [3.88, 8.489, 16.538], [4.229, 1.059, 22.203], [6.815, 9.81, 23.31], [5.341, 6.312, 21.918], [4.096, 7.595, 19.965], [8.735, 8.545, 15.686], [9.33, 2.427, 17.886], [4.643, 2.515, 13.548], [0.761, 8.428, 16.249], [6.845, 0.198, 14.185], [9.614, 2.834, 15.068], [2.025, 2.374, 14.407], [2.141, 9.927, 14.684], [0.764, 2.51, 15.636], [10.21, 9.118, 12.07], [8.691, 7.378, 17.194], [9.052, 9.875, 17.899], [7.581, 5.717, 17.357], [3.856, 8.448, 12.676], [10.168, 3.751, 12.236], [4.094, 1.276, 19.856], [3.416, 7.119, 11.035], [5.637, 8.552, 16.782], [6.814, 4.049, 12.953], [0.517, 8.854, 14.443], [3.542, 4.392, 16.397], [5.13, 10.242, 14.136]]}, "run_times": ["melt and quench of 2 cells with the learned potential PET-MAD, 64 runs (167 atoms): 2,158 to 6,281 s each on 4 vCPUs (AMD EPYC, Intel Xeon).", "r²SCAN relaxation, 128 runs (167 atoms): 103 to 1,185 s each on 16 vCPUs (AMD EPYC, Intel Xeon).", "HSE06 single point, 4 runs (167 atoms): 488 to 725 s each on 16 vCPUs (AMD EPYC, Intel Xeon)."]}